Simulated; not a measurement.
{"formula": "Mg3Ag3Ga8", "space_group": "Immm", "property": "electric field gradients and quadrupole couplings", "method": {"name": "r²SCAN", "program": "dft", "known_error": "In our tests on 74 crystals, 83 quadrupole couplings of various elements lay typically 10% from the measured ones, and within 25% four times in five, though small ones can be far off."}, "notes": ["The gradients are for atoms at rest. Vzz is the tensor's principal value of largest size. A coupling is the size of eQVzz/h, for the isotope's tabulated quadrupole moment Q (Stone, IAEA, INDC(NDS)-0833, 2021). A site's number counts its element's sites in the structure's order."], "caution": "Some of these results are doubtful; see the notes after them.", "structure": {"cell": {"a": 4.108, "b": 10.065, "c": 12.198}, "sites": [["Mg", "2a", 0, 0, 0], ["Mg", "4i", 0, 0, 0.3096], ["Ag", "2d", 0.5, 0, 0.5], ["Ag", "4h", 0, 0.1914, 0.5], ["Ga", "8l", 0, 0.2802, 0.1442], ["Ga", "8l", 0, 0.377, 0.3422]], "relaxed_in": "r²SCAN", "starting_structure": "a calculated one from the Alexandria database"}, "values": {"sites": {"Mg1": {"Vzz_1e21_V_per_m2": 0.59, "asymmetry": 0.01, "isotope": "25Mg", "quadrupole_coupling_size_MHz": 2.82, "highest_NQR_line_MHz": 0.845}, "Mg2": {"Vzz_1e21_V_per_m2": 0.49, "asymmetry": 0.97, "isotope": "25Mg", "quadrupole_coupling_size_MHz": 2.34, "highest_NQR_line_MHz": 0.623}, "Ag1": {"Vzz_1e21_V_per_m2": 4.88, "asymmetry": 0.91}, "Ag2": {"Vzz_1e21_V_per_m2": 2.09, "asymmetry": 0.12}, "Ga1": {"Vzz_1e21_V_per_m2": 2.43, "asymmetry": 0.17, "Vzz_axis": "at 73° to its shortest bond (to Ga)", "isotope": "69Ga", "quadrupole_coupling_size_MHz": 10.0, "highest_NQR_line_MHz": 5.05}, "Ga2": {"Vzz_1e21_V_per_m2": -2.2, "asymmetry": 0.42, "Vzz_axis": "along b (towards a neighbouring Ga)", "isotope": "69Ga", "quadrupole_coupling_size_MHz": 9.08, "highest_NQR_line_MHz": 4.67}}}, "ground_state": {"method": "r²SCAN", "program": "dft", "energy_above_hull_meV_per_atom": 21, "magnetic_order": "none"}, "notes_on_the_results": {"notes": ["At Ga2, a coarser mesh of k-points changes the gradient by 5%.", "By Löwdin's projections, Ga1's p orbital along the axis of Vzz holds 0.79 electrons, and the two across it 0.84 each on average; Ga2's p orbital along the axis of Vzz holds 0.84 electrons, and the two across it 0.89 each on average. These counts move charge from anions to cations, so they compare only between sites with like neighbours, and to about 0.03 electron. In our tests an imbalance of under 0.2 electron followed the gradient poorly.", "At Mg1, Mg2, Ag1 and Ag2, a coarser mesh of k-points may change the gradient by up to a quarter, or by 0.04 × 10²¹ V/m² where it is small.", "Where the asymmetry is near 1, Vzz's sign and axis say little."]}, "run_times": {"this_property": ["r²SCAN single point with electric field gradients, 2 runs (14 atoms): 12 s (375 k-points) and 25 s (768 k-points) on 16 vCPUs (AMD EPYC).", "r²SCAN single point (14 atoms, 375 k-points): 19 s on 16 vCPUs (AMD EPYC).", "Together these used 15 vCPU-minutes."]}}